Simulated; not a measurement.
{"formula": "RbBa2BiO5", "space_group": "Immm", "property": "relaxed structure and formation energy", "method": {"name": "r²SCAN", "program": "dft", "known_error": "On oxides and halides in our tests, it missed measured formation enthalpies by 0.07 eV per atom and volumes by 1% on average. Its competing phases and elements may have used any of our builds. Put on one zero, their energies agreed within 0.13 meV per atom in nine of ten, but about one magnetic run in fifty ended in another state."}, "notes": ["A learned potential took the relaxation's first steps, and DFT finished it. No distortion of lower symmetry was looked for, except any that an order of spins or orbitals brings, so the crystal may be unstable against one.", "The values with spin–orbit coupling rest on a further run, with no atom moved. All the others leave it out. In our tests on four compounds of Pb, formation energies lay 0.12 eV per atom below measured enthalpies on average without the coupling, and 0.03 below with it.", "The hull is built from a list of measured and predicted phases of these elements, in the same method. Most of those were relaxed by a learned potential and then loosely by DFT, which in a few left the potential's cell as it was.", "Without spin–orbit coupling, which lowers free atoms of Tl, Pb, Bi and Po, the cohesive energy is too high.", "A label such as O1 counts that element's sites, in the structure's order.", "The formation energy is relative to bcc Rb, bcc Ba, rhombohedral Bi and O₂ molecules.", "Our list of phases has no other structure of this formula, so none was compared.", "The gap in r²SCAN is typically 20 to 30% too narrow, by our tests."], "structure": {"cell": {"a": 4.304, "b": 6.557, "c": 12.162}, "sites": [["Rb", "2a", 0, 0, 0], ["Ba", "4j", 0.5, 0, 0.2757], ["Bi", "2c", 0.5, 0.5, 0], ["O", "2d", 0.5, 0, 0.5], ["O", "8l", 0, 0.2171, 0.3715]], "relaxed_in": "r²SCAN", "before_relaxation": {"source": "a calculated one from the Alexandria database", "space_group": "Immm", "cell": {"a": 4.381, "b": 6.654, "c": 12.33}, "sites": [["Rb", "2a", 0, 0, 0], ["Ba", "4j", 0.5, 0, 0.2773], ["Bi", "2c", 0.5, 0.5, 0], ["O", "2d", 0.5, 0, 0.5], ["O", "8l", 0, 0.2174, 0.3703]]}}, "values": {"formation_energy_eV_per_atom": -2.059, "energy_above_hull_meV_per_atom": 0, "cohesive_energy_eV_per_atom": 4.43, "band_gap_eV": 1.97, "gap_is_direct": false, "least_direct_gap_eV": 2.01, "density_g_per_cm3": 6.28, "volume_Å3_per_atom": 19.07, "magnetic_order": "none", "formation_energy_with_spin_orbit_eV_per_atom": -2.009, "band_gap_with_spin_orbit_eV": 2.0, "least_direct_gap_with_spin_orbit_eV": 2.04, "dimensions_of_bonding": 3, "is_polar": false, "nearest_neighbours_Å": {"Bi–O": 2.11, "Ba–O": 2.58, "Rb–O": 3.24}, "neighbours": {"Rb": "10 O (8 at 3.24 and 2 at 3.28 Å)", "Ba": "7 O (2 at 2.58, 1 at 2.73 and 4 at 2.83 Å)", "Bi": "6 O (4 at 2.11 and 2 at 2.15 Å) [BiO₆ octahedron, angles 85 to 95°]", "O1": "2 Bi at 2.15 Å (180° apart), 2 Ba at 2.73 Å and 2 Rb at 3.28 Å", "O2": "1 Bi at 2.11 Å, 3 Ba (1 at 2.58 and 2 at 2.83 Å) and 2 Rb at 3.24 Å"}, "shortest_distances_of_other_pairs_Å": {"Ba–Bi": 3.47, "Rb–Bi": 3.92, "Ba–Ba": 3.97, "Rb–Ba": 3.98}, "lowest_mixture_of_other_formulas": [{"formula": "RbBa3BiO6", "space_group": "R-3c", "share_of_atoms": 0.611, "formation_energy_eV_per_atom": -2.204, "structure_is_by_analogy": true}, {"formula": "RbBaBiO4", "space_group": "I4mm", "share_of_atoms": 0.389, "formation_energy_eV_per_atom": -1.817, "structure_is_by_analogy": true}], "energy_above_that_mixture_meV_per_atom": -6}, "notes_on_the_results": {"notes": ["Through its 7 O, Ba shares faces with 2 Bi, edges with 6 Ba, and corners with 1 Ba and 2 Bi. Through its 6 O, Bi shares faces with 4 Ba, and corners with 4 Ba and 2 Bi (Bi–O–Bi 180°). That count leaves out Rb.", "The relaxed crystal is itself among the listed phases, one from Alexandria.", "No moments survive from a start with parallel spins.", "The band gap is indirect, from the zone-boundary point k = (0.5, 0, 0.5) to Γ. The least direct gap lies at Γ. Here k is in the reciprocal axes of the conventional cell."]}, "run_times": {"relaxation_and_ground_state": ["The learned potential PET-MAD, first guess at the structure, which DFT may not use (9 atoms): 17 s on 4 vCPUs (Intel Xeon).", "r²SCAN single point, 3 runs (9 atoms): from 4 s (45 k-points) to 10 s (243 k-points) on 4 vCPUs (Intel Xeon), summing to 22 s.", "r²SCAN relaxation (9 atoms, 48 k-points, 5 steps): 9 s on 4 vCPUs (Intel Xeon).", "r²SCAN single point with band energies, 2 runs (9 atoms, 48 k-points): 6 s (bands at 19 k-points) and 10 s (bands at 80 k-points) on 4 vCPUs.", "r²SCAN+SOC single point with band energies (9 atoms, 45 k-points, bands at 9 k-points): 8 s on 4 vCPUs (Intel Xeon).", "Together these used 4.8 vCPU-minutes."]}}